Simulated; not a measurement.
{"formula": "LaMg", "space_group": "Pm-3m", "property": "relaxed structure and ground state", "method": {"name": "r²SCAN", "program": "dft", "in_general": "The crystal is relaxed with density functional theory in a plane-wave PAW code, using r²SCAN, a meta-GGA functional, with spin. DFT starts from a learned potential's guess (PET-MAD or PET-OMat) where that lies near the starting structure, and from the starting structure too where the guess goes far. A few collinear magnetic orders are tried wherever a moment survives, and the relaxation keeps the starting symmetry unless such an order lowers it. All this is at 0 K, for perfectly ordered crystals, without zero-point energy, spin–orbit coupling, a Hubbard U or long-range dispersion forces."}, "structure": {"cell": {"a": 3.98}, "sites": [["La", "1a", 0, 0, 0], ["Mg", "1b", 0.5, 0.5, 0.5]], "relaxed_in": "r²SCAN", "starting_structure": "a measured one from the Crystallography Open Database", "before_relaxation": {"space_group": "Pm-3m", "cell": {"a": 3.97}, "sites": [["La", "1a", 0, 0, 0], ["Mg", "1b", 0.5, 0.5, 0.5]]}}, "values": {"volume_Å3_per_atom": 31.51, "density_g_per_cm3": 4.3, "formation_energy_eV_per_atom": -0.125, "cohesive_energy_eV_per_atom": 2.95, "band_gap_eV": 0.0, "magnetic_order": "none"}, "measured": ["Measured at an unlisted temperature: a = 3.970 Å (Iandelli and Palenzona, Journal of the Less-Common Metals 9, 1, 1965; COD 1523871). The relaxed volume is 0.8% larger."], "notes_on_the_results": {"notes": ["Relaxed LaMg: space group Pm-3m, 2 atoms in the primitive cell, 31.51 Å³ per atom, 4.30 g/cm³", "Neighbours: La has 8 Mg at 3.45 Å and 6 La at 3.98 Å. Mg has 8 La at 3.45 Å [cube]. The shortest Mg–Mg distance is 3.98 Å.", "Formation energy: −0.125 eV per atom, from double hcp La (space group P6_3/mmc) and hcp Mg (space group P6_3/mmc).", "Cohesive energy: 2.95 eV per atom, from free atoms. The elements' own are La 3.93, Mg 1.71. The calculated values leave out spin–orbit coupling.", "Magnetism: no moments. No lower state came from starting with parallel or opposed spins.", "Band gap (r²SCAN): none, so it is a metal. The density of states at the Fermi level, averaged over about 0.1 eV, is 1.07 per eV per atom."]}, "run_times": {"this_calculation": ["r²SCAN single point, 8 runs: from 3 s (2 atoms, 864 k-points, spin-polarised, light settings) to 11 s (4 atoms, 432 k-points, spin-polarised, light settings) on 4 vCPUs, summing to 48 s.", "r²SCAN relaxation, 2 runs (2 atoms): 6 s (1,458 k-points, 4 steps) and 8 s (3,456 k-points, 3 steps) on 4 vCPUs (Intel Xeon).", "r²SCAN single point with band energies (2 atoms, 686 k-points, bands at 140 k-points): 4 s on 4 vCPUs (AMD EPYC).", "Together these used 4.4 vCPU-minutes."]}}